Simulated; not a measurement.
{"formula": "Sr2YbSbO6", "space_group": "P2_1/c", "property": "band gap", "method": {"name": "HSE06, without phonons or spin–orbit coupling", "program": "dft", "known_error": "We have no test on such magnets, and in our tests on 44 magnetic insulators of 3d metals HSE06 missed the measured gap by 0.7 eV on average."}, "notes": ["The least direct gap is taken within one spin.", "Spin–orbit coupling, which is left out, splits a partly filled f shell, and may change this gap markedly.", "Coordinates of k are in the reciprocal axes of the conventional cell.", "The remaining notes are on the crystal's structure and ground state.", "r²SCAN binds trivalent Yb too weakly, by about 0.6 eV for each Yb atom beyond its usual error, and divalent YbCl₂ by 0.4, in our tests against measurement. It also puts Yb's filled 4f levels too high, which narrows the gap of a compound of divalent Yb or closes it.", "r²SCAN can choose the wrong magnetic order, or give one to a crystal that really has none."], "caution": "The crystal's structure or ground state is in some doubt; see the notes after the results.", "values": {"band_gap_eV": 5.02, "gap_type": "indirect, but nearly direct", "valence_top_at": "zone-boundary point k = (0.5, 0, 0)", "conduction_bottom_at": "zone-boundary point k = (0, 0.5, 0)", "least_direct_gap_eV": 5.04, "least_direct_gap_at": "zone-boundary point k = (0.5, 0, 0)", "band_gap_with_spin_orbit_eV": null}, "structure": {"cell": {"a": 5.793, "b": 5.814, "c": 10.016, "beta": 125.12}, "sites": [["Sr", "4e", 0.2572, 0.0294, 0.7505], ["Yb", "2a", 0, 0, 0], ["Sb", "2d", 0.5, 0, 0.5], ["O", "4e", 0.1911, 0.0179, 0.2631], ["O", "4e", 0.2668, 0.7055, 0.0365], ["O", "4e", 0.3372, 0.2285, 0.0396]], "relaxed_in": "r²SCAN", "starting_structure": "a calculated one from the Materials Project"}, "ground_state": {"method": "r²SCAN", "program": "dft", "energy_above_hull_meV_per_atom": 0, "band_gap_eV": 0.91, "band_gap_with_spin_orbit_eV": 0.75, "magnetic_order": "ferromagnetic", "kind_of_order_is_decided_in_this_method": false}, "notes_on_the_results": {"notes": ["Both edges belong to the minority spin.", "HSE06 with spin–orbit coupling isn't set up here for magnets. The change that the coupling makes in r²SCAN would leave a gap of 4.86 eV, but what it does to this partly filled shell there needn't hold in HSE06.", "The remaining notes are on the crystal's structure and ground state.", "Learned potentials relaxed some other structures of this formula and put them higher, and DFT didn't calculate them, so one may still be lower.", "The magnetic order is undecided, since the lowest states are too close to rank with confidence."]}, "run_times": {"this_property": ["HSE06 single point with band energies (20 atoms, 24 k-points, bands at 7 k-points, spin-polarised): 14 min on 16 vCPUs (AMD EPYC)."]}}